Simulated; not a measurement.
{"formula": "SnVO(PO4)", "space_group": "P-1", "property": "surface energy and band edges", "of": {"face": "(0 0 1)", "terminations": ["half a plane of SnO, with SnO at 0.40 Å beneath it as cut", "half a plane of SnO, with O at 1.15 Å beneath it as cut"]}, "method": {"name": "r²SCAN+U (U = 1 eV on V) on a slab, with HSE06 for the band edges that are marked so", "program": "dft", "known_error": "Magnets with a gap are untested, and on ten faces of other crystals ionisation energies were on average 0.8 eV too low in r²SCAN and 0.4 eV off in HSE06, and up to 1.7 and 1.1 too low. No slab in those tests had a U."}, "notes": ["The slab was started in the crystal's magnetic order, and no other was tried at the face.", "The band edges are the crystal's own, and leave out the face's states in the gap, which either side may hold.", "The moments are sizes, for each element's outermost atoms, however deep those lie. Each is within a sphere whose radius is about 0.4 of its atom's shortest bond, so a change in that bond at the face changes the value by that alone.", "The cut leaves half of one plane on each side, and a face that ends in a whole plane can have very different values.", "The cut breaks 10.1 Sn–O (2.37 to 2.60 Å) and 5.8 V–O (1.97 to 2.03 Å) bonds per nm², for the two new faces together.", "The slab's two sides differ, so its energy and stress are their means, and any pair of numbers is in the order of the terminations.", "The slab is bare and stoichiometric. A learned potential (PET-OMat) chose its cut and starting positions, from which r²SCAN+U relaxed it, with its middle held. A reconstruction may have been missed.", "The values leave out spin–orbit coupling.", "The remaining notes are on the crystal's structure and ground state.", "In our tests on oxides, the gap in r²SCAN with a U missed measured ones by 0.5 eV on average, and was about as often too wide as too narrow.", "r²SCAN+U can choose the wrong magnetic order, or give one to a crystal that really has none."], "caution": "Some of these results are doubtful; see the notes after them.", "structure": {"cell": {"a": 5.267, "b": 6.579, "c": 6.87, "alpha": 112.88, "beta": 107.63, "gamma": 95.56}, "sites": [["Sn", "2i", 0.0995, 0.2778, 0.0305], ["V", "2i", 0.3411, 0.8646, 0.7407], ["P", "2i", 0.325, 0.3074, 0.6037], ["O", "2i", 0.0695, 0.2628, 0.3956], ["O", "2i", 0.2639, 0.1661, 0.726], ["O", "2i", 0.2779, 1.0028, 0.0379], ["O", "2i", 0.4075, 0.5637, 0.7708], ["O", "2i", 0.4352, 0.7572, 0.4696]], "relaxed_in": "r²SCAN+U (U = 1 eV on V)", "starting_structure": "a calculated one from the Materials Project", "slab": {"atoms": 96, "thickness_A": 17.6, "surface_cell": {"a": 5.27, "b": 13.16, "gamma": 95.6}}}, "values": {"mean_surface_energy_J_per_m2": 0.62, "ionisation_energy_eV": [4.6, 5.11], "electron_affinity_eV": [3.47, 3.98], "ionisation_energy_hse06_eV": [4.99, 5.55], "electron_affinity_hse06_eV": [2.71, 3.27], "empty_surface_states_below_conduction_bottom_eV": 0.14, "mean_tensile_surface_stress_averaged_over_directions_N_per_m": 0.3, "outer_atoms_move_out_from_slab_middle_A": [{"Sn": -0.06, "O": -0.13}, {"Sn": -0.03, "O": -0.01}], "moment_within_spheres_of_topmost_atoms_μB": [{"V": 1.44}, {"V": 1.42}], "their_moment_within_spheres_in_the_crystal_μB": [{"V": 1.53}, {"V": 1.53}]}, "ground_state": {"method": "r²SCAN+U", "program": "dft", "energy_above_hull_meV_per_atom": 0, "magnetic_order": "antiferromagnetic"}, "notes_on_the_results": {"notes": ["In HSE06 the crystal and the slab may have their open shells in different states, so its band edges are less sure.", "In the slab's middle, the orbitals that have a U started from the crystal's own filling. Near its faces they went on from a thinner slab's, which had started from that too. The free atoms were slightly shaken. Some or all of the outer V ions ended in another filling than the crystal's. The outer ions' other fillings weren't searched, and one may lie lower.", "Another cut of this face gives 0.67 J/m².", "Another cut of this face, which the learned potential puts about as low or lower, wasn't calculated to the end or failed a check."]}, "run_times": {"this_property": ["The learned potential PET-OMat, first guess at the structure, which DFT may not use (16 atoms): 11 s on 4 vCPUs (Intel Xeon).", "The learned potential PET-OMat, screening and relaxations of candidate slabs, 4 runs: from 1.9 min (at most 96 atoms, 1 face) to 7.3 min (at most 96 atoms, 15 faces) on 16 vCPUs (AMD EPYC), summing to 15 min.", "r²SCAN+U relaxation in a fixed cell, 14 runs (spin-polarised): from 24 s (16 atoms, 60 k-points, 6 steps) to 6.1 min (96 atoms, 8 k-points, cell with vacuum, 8 steps) on 16 vCPUs (AMD EPYC), summing to 32 min.", "r²SCAN+U single point, 24 runs (spin-polarised): from 12 s (16 atoms, 60 k-points) to 20 min (48 atoms, 99 k-points, cell with vacuum) on 16 vCPUs (AMD EPYC), summing to 59 min.", "r²SCAN+U single point (96 atoms, 55 k-points, spin-polarised, cell with vacuum): 17 min on 32 vCPUs (AMD EPYC).", "r²SCAN+U single point with band energies, 4 runs (spin-polarised, cell with vacuum): from 1.7 min (48 atoms, 16 k-points, bands at 29 k-points) to 6.7 min (96 atoms, 18 k-points, bands at 22 k-points) on 16 vCPUs (AMD EPYC), summing to 14 min.", "r²SCAN+U single point with band energies (16 atoms, 36 k-points, bands at 1 k-point, spin-polarised): 26 s on 4 vCPUs (AMD EPYC).", "HSE06 single point with band energies (16 atoms, 36 k-points, bands at 2 k-points, spin-polarised): 1.9 min on 16 vCPUs (AMD EPYC).", "HSE06 single point, 3 runs (spin-polarised, cell with vacuum): from 27 min (32 atoms, 6 k-points) to 57 min (48 atoms, 4 k-points) on 16 vCPUs (AMD EPYC), summing to 2.1 h.", "HSE06 single point (64 atoms, 8 k-points, spin-polarised, cell with vacuum): 2.5 h on 32 vCPUs (AMD EPYC).", "Together these used 157 vCPU-hours.", "These runs were for 6 cuts of its faces together."]}}